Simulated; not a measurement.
{"formula": "NaOsTeO6", "space_group": "P312", "property": "refractive index and optical absorption", "method": {"name": "r²SCAN by independent particles, moved to HSE06's gap, without excitons, local fields, phonons or spin–orbit coupling", "program": "dft", "known_error": "We have no test on magnets, and in our tests on 54 other crystals with direct gaps over 1.2 eV, it missed the refractive index measured below the gap by 3% on average."}, "notes": ["Spin–orbit coupling, which is left out, may change the gap and this spectrum.", "The onsets share the error of HSE06's gap. In our one test on a magnet of a 4d or 5d metal HSE06's gap was about 2 eV wider than the measured one, and in 44 magnetic insulators of 3d metals it missed by 0.7 eV on average.", "The remaining notes are on the crystal's structure and ground state.", "The magnetic orders were compared without spin–orbit coupling, which is strong on Os, and can change which is lowest.", "r²SCAN can choose the wrong magnetic order, or give one to a crystal that really has none."], "caution": "Some of these results are doubtful; see the notes after them.", "structure": {"cell": {"a": 5.203, "c": 5.057}, "sites": [["Na", "1a", 0, 0, 0], ["Os", "1d", "1/3", "2/3", 0.5], ["Te", "1f", "2/3", "1/3", 0.5], ["O", "6l", -0.0015, 0.3695, 0.7091]], "relaxed_in": "r²SCAN", "starting_structure": "a calculated one from the Alexandria database"}, "values": {"refractive_index_at_long_wavelengths": 2.16, "electronic_permittivity": 4.68, "refractive_index_at_589_nm": 2.42, "refractive_index_at_589_nm_by_polarisation": {"across c": 2.62, "along c": 1.96}, "birefringence_at_long_wavelengths": 0.464, "birefringence_at_589_nm": 0.814, "abbe_number": null, "onset_of_direct_absorption_at_1_per_μm_eV": 2.25, "onset_above_band_gap_eV": 0.07, "onset_of_direct_absorption_at_10_per_μm_eV": 2.5, "direct_absorption_at_589_nm_per_μm": 0, "efficiency_of_an_ideal_solar_cell_0.5_μm_thick_by_direct_absorption_percent": 16.1}, "ground_state": {"method": "r²SCAN", "program": "dft", "energy_above_hull_meV_per_atom": 0, "magnetic_order": "antiferromagnetic"}, "notes_on_the_results": {"notes": ["Every transition is moved up by 1.26 eV, which makes the least direct gap 2.25 eV, as in HSE06. The band gap in HSE06 is 2.18 eV, and without phonons nothing is absorbed between the two.", "The transition across r²SCAN's least direct gap is weak: its Kane energy 2|p|²/m is 0.06 eV, as a mean over polarisations (0.08 across c and 0.00 along c). No transition at that point up to 3.0 eV higher has a mean Kane energy of 1 eV.", "Some polarisation reaches 1 per μm at 2.25 eV, and at 2.66 eV all of them do, a spread of 0.41 eV. By axis, it is first reached at 2.25 eV across c and 2.66 eV along c.", "Up to 9 eV, the mean ε₂, smoothed by 0.1 eV, has peaks of 5.0 at 3.0 eV, 3.6 at 5.4 eV and 4.3 at 8.4 eV.", "The mean index rises by 0.3033 from 656 to 486 nm, for an Abbe number of 4.7, which doesn't count, since the crystal absorbs at or near those wavelengths.", "Sunlight (AM1.5G) offers 11.0 mA/cm² above the band gap of 2.18 eV, of which a film 500 nm thick on a mirror, with no reflection at its front, absorbs 9.3 by direct transitions. With only the radiative loss of a perfect absorber with that gap, a film's efficiency would be 16.1%. That is as uncertain as the absorption near the edge.", "The shift exceeds the gap that it corrects, so the strength of the absorption near the edge is uncertain. Where that absorption is strong, the index is uncertain too, even at long wavelengths. In a magnet one shift for all transitions is crude, and those within an ion's own shell, which colour many such crystals, are missing. Its magnetic order, with its orbitals, has less symmetry than the given structure, and so adds to any difference between polarisations. Domains, or warmth, would average that part out. If p, d or f levels of Os and Te form a band edge, spin–orbit coupling mixes them, which can brighten a weak or forbidden transition, though not one that parity forbids, and can shrink the spread between polarisations.", "The order of its spins splits polarisations that the given structure makes alike, so the spread of the onsets is unsure, and the birefringence may owe something to that order.", "The remaining notes are on the crystal's structure and ground state.", "A non-collinear magnetic order, of which none was calculated, is likely to be lower.", "Without a U, the gap in r²SCAN of a compound with moments on an open d shell can be several times too narrow."]}, "run_times": {"this_property": ["HSE06 single point with band energies (18 atoms, 36 k-points, bands at 7 k-points, spin-polarised): 77 s on 16 vCPUs (Intel Xeon).", "r²SCAN single point with independent-particle optics (18 atoms, 175 k-points, 140 bands, k·p interpolation between the k-points, spin-polarised): 64 s on 16 vCPUs (Intel Xeon).", "r²SCAN single point with independent-particle optics (18 atoms, 175 k-points, 1 k-point for the optics, 34 empty bands, spin-polarised): 27 s on 16 vCPUs (Intel Xeon).", "Together these used 45 vCPU-minutes."]}}